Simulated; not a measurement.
{"formula": "Rh2ZnSi", "space_group": "Fm-3m", "property": "orbital make-up of the electronic states", "method": {"name": "r²SCAN, with Löwdin's projections of the states", "program": "our DFT code", "known_error": "In our tests on 61 crystals, our DFT code and VASP agreed within 0.05 eV on a centre and 1 point on a share nine times in ten, but another choice of orbitals often changes a share by 10 to 60% of itself, and typically moves a centre by 0.1 eV, or by 0.3 for an early metal's d and 0.7 for a metal's p."}, "notes": ["Our DFT code projects the states on free atoms' orbitals, made orthogonal by Löwdin's method, and our own script averages over energy, so counts and shares are approximate.", "A shell's centre is the mean energy of the middle 80% of its filled states, over all its element's atoms, and its marks are the means around their 10% and 90% points. Its count includes its share of the bonds, so a formally empty shell has one too.", "In our tests against measurement (in arXiv:1505.05245 and arXiv:2007.11150), r²SCAN put the d states of Zn and Cd 1.6 to 3.2 eV too high.", "Energies are from the Fermi level, and states are counted down to −12 eV, or −17 for Zn 3d and Si 3p. A shell may have gaps between its marks, so its centre is a mean and needn't be a level. Weight in a distant band can pull a mark far out, and the centre too.", "Densities of states are of both spins, and are converged to about 5%, except beside narrow peaks and in dips. Those at the Fermi level are averaged over about 0.1 eV, so beside a steep edge they take in its tail.", "The rest of the states lies in shells that aren't named, such as most elements' outer s, or in no orbital, as between the atoms. Most metals' empty p shells aren't projected on, so their neighbours' counts and shares take in part of that weight."], "values": {"filled_shells": {"Rh 4d": {"electrons_per_atom": 8.6, "centre_eV": -3.6, "lower_mark_eV": -6.6, "upper_mark_eV": -1.8}, "Zn 3d": {"electrons_per_atom": 10.0, "centre_eV": -8.16, "lower_mark_eV": -8.5, "upper_mark_eV": -6.8}, "Si 3p": {"electrons_per_atom": 2.9, "centre_eV": -5.48, "lower_mark_eV": -8.3, "upper_mark_eV": -2.2}}, "states_at_the_fermi_level_per_eV_per_atom": 0.32, "mean_states_per_eV_per_atom_in_ranges_from_the_fermi_level": {"−1.5 to 0 eV": 0.22, "−0.3 to 0 eV": 0.23, "0 to 0.3 eV": 0.71, "0 to 1.5 eV": 0.48}, "shares_at_the_fermi_level_percent": {"Rh 4d": 65, "Si 3p": 20, "the rest": 15}, "states_at_the_fermi_level_per_eV_per_atom_of_its_element": {"Rh 4d": 0.42, "Zn 3d": 0.006, "Si 3p": 0.26}}, "structure": {"cell": {"a": 5.893}, "sites": [["Rh", "8c", 0.25, 0.25, 0.25], ["Zn", "4a", 0, 0, 0], ["Si", "4b", 0.5, 0.5, 0.5]], "relaxed_in": "r²SCAN", "starting_structure": "a calculated one from the Materials Project"}, "ground_state": {"method": "r²SCAN", "program": "our DFT code", "energy_above_hull_meV_per_atom": 38, "magnetic_order": "none"}, "notes_on_the_results": {"notes": ["Within 1.5 eV of the Fermi level the density of states, per eV and atom and averaged over about 0.1 eV, is highest (0.87) at +0.20 eV. It stays above half of that from +0.03 to +0.78 eV. Within 1.5 eV of the Fermi level it is lowest (0.16) at −0.45 eV.", "The remaining notes are on the crystal's structure and ground state.", "Another structure of this formula, one from OQMD in space group P4/mmm, lies 23 meV per atom below the crystal."]}, "run_times": {"this_property": ["Our DFT code, r²SCAN single point with density of states (4 atoms, 10×10×10 k-mesh, 19×19×19 k-mesh for the density of states): 8 s on 4 vCPUs (AMD EPYC)."]}}